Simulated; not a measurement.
{"formula": "CaGeF6", "space_group": "R-3", "property": "effective masses", "method": {"name": "r²SCAN without spin–orbit coupling or phonons, as the bare bands' conductivity masses, averaged over each edge's carriers at 300 K", "program": "The DFT code and BoltzTraP2 26.3.1", "known_error": "We have no test on bands as narrow as its holes', whose masses depend strongly on the functional, and whose real carriers often hop as small polarons, while in our tests the electrons' masses of 12 semiconductors were 8% off HSE06's."}, "notes": ["A carrier's mass is the harmonic mean over directions.", "The distance to the next band is the least at one k-point, among the states within 0.1 eV of the edge.", "Coordinates of k are in the reciprocal axes of the conventional cell.", "The remaining notes are on the crystal's structure and ground state.", "The gap of a halide in r²SCAN is typically 25 to 35% too narrow, by our tests."], "structure": {"cell": {"a": 5.293, "c": 14.172}, "sites": [["Ca", "3a", 0, 0, 0], ["Ge", "3b", 0, 0, 0.5], ["F", "18f", 0.0433, 0.4044, 0.2402]], "relaxed_in": "r²SCAN", "starting_structure": "a calculated one, made by putting other elements into a structure from the Materials Project or the Crystallography Open Database and relaxing it with the learned potential PET-OMat"}, "values": {"electron_mass_mₑ": 0.69, "electron_masses_by_direction_mₑ": {"in the ab plane": 0.7, "along c": 0.68}, "electron_density_of_states_mass_mₑ": 0.68, "effective_density_of_conduction_states_at_300_K_per_cm3": 1.4e+19, "conduction_bottom_at": "Γ", "distance_to_the_next_conduction_band_eV": 2.93, "hole_mass_mₑ": 39, "hole_masses_by_direction_mₑ": {"in the ab plane": 46, "along c": 30}, "hole_density_of_states_mass_mₑ": 44, "effective_density_of_valence_states_at_300_K_per_cm3": 7.4e+21, "valence_top_at": "zone-boundary point k = (0.5, 0, 0.5)", "distance_to_the_next_valence_band_eV": 0.0}, "ground_state": {"method": "r²SCAN", "program": "dft", "energy_above_hull_meV_per_atom": 0, "magnetic_order": "none"}, "run_times": {"this_property": ["r²SCAN single point with band energies, 2 runs (8 atoms, 98 k-points): 9 s (bands at 78 k-points) and 11 s (bands at 91 k-points) on 4 vCPUs (AMD EPYC).", "r²SCAN single point with band energies, 3 runs (8 atoms, 98 k-points): from 7 s (bands at 308 k-points) to 9 s (bands at 320 k-points) on 16 vCPUs (AMD EPYC), summing to 25 s.", "BoltzTraP2, band interpolation and Boltzmann transport (8 atoms, 7 bands, 437 irreducible k-points): 9 s on 4 vCPUs (AMD EPYC).", "Together these used 8.6 vCPU-minutes."]}}